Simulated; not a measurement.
{"formula": "RbCuSbCl6", "space_group": "P1", "property": "electric field gradients and quadrupole couplings", "method": {"name": "r²SCAN+U+rVV10 (U = 3 eV on Cu)", "program": "dft", "known_error": "In our tests on 74 crystals, none a known magnet or with a U, 83 quadrupole couplings lay typically 10% from the measured ones, but small ones can be far off, and in four salts with nearly degenerate d orbitals Fe's Mössbauer splittings were mostly 1.6 to 3 times too large."}, "notes": ["The gradients are for atoms at rest. Vzz is the tensor's principal value of largest size. A coupling is the size of eQVzz/h, for the isotope's tabulated quadrupole moment Q (Stone, IAEA, INDC(NDS)-0833, 2021). A site's number counts its element's sites in the structure's order.", "Spin–orbit coupling is left out, which can move the gradients at and beside Sb. In our tests it moved some heavy elements' by next to nothing, and Bi's in Bi₂Se₃ by over half.", "The gradients are those of the magnetic state, whose order, uneven filling of the orbitals or slight distortion can give a site a gradient or an asymmetry that the structure's symmetry forbids. Where it makes a site's atoms differ, the largest is given. An NQR line leaves out the hyperfine field of that order, which would split it.", "The remaining notes are on the crystal's structure and ground state.", "In our tests on five chlorides and bromides, the gap in r²SCAN with a U was up to 1.5 eV too narrow.", "r²SCAN+U+rVV10 can choose the wrong magnetic order, or give one to a crystal that really has none."], "caution": "Some of these results are doubtful; see the notes after them.", "structure": {"cell": {"a": 6.522, "b": 7.211, "c": 5.827, "alpha": 91.08, "beta": 89.63, "gamma": 119.55}, "sites": [["Rb", "1a", 0, 0, 0], ["Cu", "1a", 0.6602, 0.332, 0.6521], ["Sb", "1a", 0.3375, 0.6706, 0.627], ["Cl", "1a", 0.0064, 0.7107, 0.4561], ["Cl", "1a", -0.0027, 0.4226, 0.8824], ["Cl", "1a", 0.4324, 0.9234, 0.9469], ["Cl", "1a", 0.3392, 0.2683, 0.4508], ["Cl", "1a", 0.5663, 0.5213, 0.9143], ["Cl", "1a", 0.713, 0.0813, 0.4543]], "relaxed_in": "r²SCAN+U+rVV10 (U = 3 eV on Cu)", "starting_structure": "a calculated one from the Alexandria database"}, "values": {"sites": {"Rb": {"Vzz_1e21_V_per_m2": 2.04, "asymmetry": 0.97, "isotope": "87Rb", "quadrupole_coupling_size_MHz": 6.59, "highest_NQR_line_MHz": 3.77}, "Cu": {"Vzz_1e21_V_per_m2": -13.2, "asymmetry": 0.11, "Vzz_axis": "at 90° to its shortest bond (to Cl)", "isotope": "63Cu", "quadrupole_coupling_size_MHz": 70.1, "highest_NQR_line_MHz": 35.1}, "Sb": {"Vzz_1e21_V_per_m2": -14.7, "asymmetry": 0.59, "isotope": "121Sb", "quadrupole_coupling_size_MHz": 193, "highest_NQR_line_MHz": 54.8}, "Cl1": {"Vzz_1e21_V_per_m2": 14.4, "asymmetry": 0.17, "isotope": "35Cl", "quadrupole_coupling_size_MHz": 28.5, "highest_NQR_line_MHz": 14.3}, "Cl2": {"Vzz_1e21_V_per_m2": -14.0, "asymmetry": 0.97, "isotope": "35Cl", "quadrupole_coupling_size_MHz": 27.6, "highest_NQR_line_MHz": 15.8}, "Cl3": {"Vzz_1e21_V_per_m2": 18.1, "asymmetry": 0.15, "isotope": "35Cl", "quadrupole_coupling_size_MHz": 35.8, "highest_NQR_line_MHz": 17.9}, "Cl4": {"Vzz_1e21_V_per_m2": 14.1, "asymmetry": 0.33, "isotope": "35Cl", "quadrupole_coupling_size_MHz": 27.9, "highest_NQR_line_MHz": 14.2}, "Cl5": {"Vzz_1e21_V_per_m2": -9.7, "asymmetry": 0.84, "isotope": "35Cl", "quadrupole_coupling_size_MHz": 19.2, "highest_NQR_line_MHz": 10.7}, "Cl6": {"Vzz_1e21_V_per_m2": 12.3, "asymmetry": 0.86, "isotope": "35Cl", "quadrupole_coupling_size_MHz": 24.3, "highest_NQR_line_MHz": 13.6}}}, "ground_state": {"method": "r²SCAN+U+rVV10", "program": "dft", "energy_above_hull_meV_per_atom": 54, "magnetic_order": "antiferromagnetic"}, "notes_on_the_results": {"notes": ["By Löwdin's projections, Cu's d orbitals hold 9.42 electrons, and dxy + dx²−y² − (dxz + dyz)/2 − dz² is −0.53, with z along the axis of Vzz. These counts move charge from anions to cations, so they compare only between sites with like neighbours, and to about 0.03 electron. A positive imbalance makes Vzz more positive, but uneven p orbitals, which aren't counted, often outweigh it.", "Where the asymmetry is near 1, Vzz's sign and axis say little.", "The remaining notes are on the crystal's structure and ground state.", "The crystal's relaxation moved far from the starting structure.", "The electrons with a U may settle in several states, and this is the lowest that a search found in this cell."]}, "run_times": {"this_property": ["r²SCAN+U+rVV10 single point with electric field gradients (18 atoms, 96 k-points, spin-polarised): 2.1 min on 16 vCPUs (Intel Xeon).", "r²SCAN+U+rVV10 single point (18 atoms, 96 k-points, spin-polarised): 95 s on 16 vCPUs (Intel Xeon).", "Together these used 59 vCPU-minutes."]}}